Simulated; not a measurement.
{"formula": "Pt7Ag4", "space_group": "C2/m", "property": "Bader charges", "method": {"name": "r²SCAN, with Bader's analysis of the density", "program": "our DFT code", "known_error": "In our tests on over 100 crystals, our DFT code's and VASP's mean charges of an element differed by 0.01 e in the median, and by about 0.3 e at most, in perchlorates, where our DFT code's match a calculation with all the electrons."}, "notes": ["Sites are numbered by element in the order of the structure's list, and are given only where an element's atoms differ by 0.05 e or more.", "A Bader charge is not an oxidation state: in a salt it's usually smaller, and in an alloy it also counts how the atoms share the space.", "Our own script averages the atoms' charges, and gives any maximum of the density on a bond between two like atoms of a non-metal or metalloid to those atoms.", "Electrons between the atoms, as in an electride, count as an atom's unless the density has a maximum there.", "The values leave out spin–orbit coupling."], "values": {"mean_charges_e": {"Pt": -0.12, "Ag": 0.21}, "charges_of_unlike_sites_e": {"Pt1": -0.11, "Pt2": -0.15, "Pt3": -0.17, "Pt4": -0.04}, "mean_basin_volumes_Å3": {"Pt": 16.5, "Ag": 14.8}}, "structure": {"cell": {"a": 18.634, "b": 2.774, "c": 7.003, "beta": 105.44}, "sites": [["Pt", "2a", 0, 0, 0], ["Pt", "4i", 0.0813, 0, 0.7084], ["Pt", "4i", 0.1841, 0, 0.4504], ["Pt", "4i", 0.4485, 0, 0.6465], ["Ag", "4i", 0.2777, 0, 0.1867], ["Ag", "4i", 0.3618, 0, 0.9218]], "relaxed_in": "r²SCAN", "starting_structure": "a calculated one from the Alexandria database"}, "ground_state": {"method": "r²SCAN", "program": "our DFT code", "energy_above_hull_meV_per_atom": 26, "magnetic_order": "none"}, "run_times": {"this_property": ["Our DFT code, r²SCAN single point with Bader charges (11 atoms, 560 k-points): 21 s on 16 vCPUs (AMD EPYC)."]}}